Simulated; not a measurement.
{"formula": "La5O2NS4", "space_group": "C2/m", "property": "point defect", "of": {"defect": "Mg on La's site", "site": ["La", "4i", 0.2667, 0, 0.2064]}, "method": {"name": "r²SCAN supercell at one k-point, searched from several starting structures in PBEsol, corrected for its size, and set against HSE06's band edges", "program": "VASP 6.6.1, with our DFT code for the band edges and the permittivity, and pydefect 0.10.1 for the correction", "known_error": "Twenty-four acceptors' levels were 0.26 eV from measured ones on average, and mostly too deep; formation energies were 0.5 eV off for Schottky and Frenkel pairs, nearly all in halides, and a like calculation of neutral oxygen vacancies was 0.8 eV off."}, "notes": ["Charges from +1 to −1 were calculated, in a supercell of 72 atoms whose images lie 10.0 Å apart. There, at one mean-value k-point, away from Γ, VASP relaxed ten defect structures with PBEsol, and then, with r²SCAN, the best at each charge that the defect held. A relaxation stops, often at its first step in the second functional, once it is predicted to gain under 4 meV more in the first or 8 meV in the second, and that gain is counted. One that runs out of steps may have up to 50 meV left. The size correction (after Kumagai and Oba) uses a static permittivity of 19 to 21 by axis. Of three sites it is on the one that is lowest at a charge of −1, by 0.52 and 0.54 eV in PBEsol. Its other charges were started only there, and on another site its levels may differ. Of the five sites that La has, only three were calculated.", "The remaining notes are on the crystal's structure and ground state.", "The gap in r²SCAN is typically 20 to 30% too narrow, by our tests."], "caution": "Some of these results are doubtful; see the notes after them.", "values": {"stable_charges": null, "transition_levels": null, "formation_energy_with_fermi_level_at_valence_band_top_eV": null, "formation_energy_with_fermi_level_in_mid_gap_eV": null}, "structure": {"cell": {"a": 15.784, "b": 4.097, "c": 16.79, "beta": 101.04}, "sites": [["La", "4i", 0.0165, 0, 0.1673], ["La", "4i", 0.0778, 0, 0.5933], ["La", "4i", 0.2667, 0, 0.2064], ["La", "4i", 0.3592, 0, 0.5859], ["La", "4i", 0.3756, 0, 0.9755], ["O", "4i", 0.1379, 0, 0.0964], ["O", "4i", 0.4966, 0, 0.0857], ["N", "4i", 0.0728, 0, 0.4504], ["S", "4i", 0.1785, 0, 0.9005], ["S", "4i", 0.2869, 0, 0.4058], ["S", "4i", 0.3424, 0, 0.7567], ["S", "4i", 0.453, 0, 0.2836]], "relaxed_in": "r²SCAN", "starting_structure": "a calculated one from the Materials Project"}, "ground_state": {"method": "r²SCAN", "program": "our DFT code", "energy_above_hull_meV_per_atom": 3, "magnetic_order": "none"}, "notes_on_the_results": {"notes": ["The band edges are HSE06's, by our DFT code, 2.3 eV apart. Aligned by the mean electrostatic potential, HSE06's valence-band top lies 0.40 eV below r²SCAN's, and its conduction-band bottom 0.16 eV above r²SCAN's, whose gap is 1.71 eV with the supercell's settings. Unless it is said below, a deep level stays put while those edges move, so its depth changes by that edge's shift.", "The defect's levels aren't settled, since at a charge of 0 a run didn't finish or didn't settle.", "The study goes on without counting those runs of the defect, so none of the numbers below is settled. As the Fermi level rises through the gap, the defect's charge goes from 0 to −1. (0/−1) lies 0.35 eV above the valence-band top and 1.93 eV below the conduction-band bottom: its hole traps itself on a pair of N that were 3.09 Å apart. That comes from the closed shell's own orbital, counted from the band edge, which avoids the self-interaction that spreads such a carrier. This level moves with that edge, so HSE06's shift is no part of its depth. In our tests a carrier that spreads this far over its neighbours came out 0.2 to 0.3 eV too deep in a cell of the usual size.", "At a charge of −1, it has 1 O at 2.05 Å and 4 S at 2.63 to 2.70 Å, where La had 1 O at 2.47 Å and 6 S at 2.82 to 3.30 Å, and lies 0.6 Å off the site. At a charge of 0 the defect has the trapped hole. It is shared by two N, which close from 3.09 to 2.89 Å and hold 29% of its orbital each.", "Formation energy, not settled: 1.53 eV with the Fermi level in mid-gap (2.32 eV at the valence-band top and 0.39 eV at the conduction-band bottom), under the conditions of growth that favour the defect most, with chemical potentials, counted from the elements at 0 K, of −1.21 eV for Mg and −2.71 eV for La, in equilibrium with N₂ gas at 1000 K and 1 bar, solid La₃NS₃ from the Materials Project, solid MgO from the Materials Project and solid La₂OS₂ from the Materials Project. These energies put the crystal 3 meV per atom above its competing phases of other formulas, which is within the functional's error, so it is taken as level with them, which narrows the chemical potentials' range or fixes them.", "At a charge of 0 the defect can capture an electron from the conduction-band bottom, which frees 1.93 eV. Its luminescence isn't settled, since its levels aren't, so these numbers are only for information. The atoms then move, by 2.4 amu^½ Å in mass-weighted distance, and give 0.51 eV to phonons, so the emission peaks at 1.41 eV. Of that relaxation, 0.14 eV is the correction for the cell's size, mostly for the ions' polarisation beyond it. The motion and its forces are only those within the cell. By the forces that set off that motion, the phonons' mean energy is 38 meV, and so the Huang–Rhys factor is 14. That makes the band 0.33 eV wide at half its height in the cold, and 0.42 eV at 300 K. The two states' parabolas cross 0.97 eV up, which is the classical barrier to capture without light. Any error in HSE06's gap passes into these energies.", "At a charge of 0 at least one starting structure didn't settle, or rearranged the whole cell, and is left out. Much of the conduction-band bottom lies on La, whose 4f levels r²SCAN misplaces, so the defect's levels are less sure than usual.", "Places off the site weren't searched at a charge of −1, and so small an ion may lie lower at one. Only the nearest neighbours are listed, so longer bonds may be left out."]}, "run_times": {"this_property": ["Our DFT code, r²SCAN single point (24 atoms, 24 k-points): 19 s on 4 vCPUs (Intel Xeon).", "Our DFT code, HSE06 single point with band energies (24 atoms, 24 k-points, bands at 3 k-points): 4.4 min on 32 vCPUs (Intel Xeon).", "Our DFT code, r²SCAN single point with band energies (24 atoms, 40 k-points, bands at 4 k-points): 13 s on 16 vCPUs (Intel Xeon).", "Our DFT code, r²SCAN DFPT Γ-point phonons, permittivity and Born charges with their ground state (24 atoms, 40 k-points, 160-point k-mesh for the field's response in a reduced basis): 66 min on 16 vCPUs (AMD EPYC).", "pydefect, finite-size charge corrections, 17 runs: 1 to 6 s each on 4 vCPUs (AMD EPYC), summing to 43 s.", "Its runs, timed or not, include those on the perfect crystal, and any on an element, but not those behind its hull of competing phases."]}}